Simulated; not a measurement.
{"formula": "AmO2(IO3)2", "space_group": "P2_1/c", "property": "Bader charges", "method": {"name": "r²SCAN+rVV10, with Bader's analysis of the density", "program": "our DFT code", "known_error": "In our tests on over 100 crystals, our DFT code's and VASP's mean charges of an element differed by 0.01 e in the median, and by about 0.3 e at most, in perchlorates, where our DFT code's match a calculation with all the electrons."}, "notes": ["Sites are numbered by element in the order of the structure's list, and are given only where an element's atoms differ by 0.05 e or more.", "A Bader charge is not an oxidation state: in a salt it's usually smaller, and in an alloy it also counts how the atoms share the space.", "Our own script averages the atoms' charges, and gives any maximum of the density on a bond between two like atoms of a non-metal or metalloid to those atoms.", "The values leave out spin–orbit coupling.", "The remaining notes are on the crystal's structure and ground state.", "Nearly all the compounds of Am from which the hull is built are copies of like elements' compounds, so a missing competing phase is likelier than usual.", "A partly filled 5f shell has several states in r²SCAN, and a calculation can end in one that is up to 0.1 eV per atom above the lowest, with another gap and another ranking of the magnetic orders. In our tests against measurement, r²SCAN bound trivalent americium too weakly, by about 0.8 eV for each Am atom, and tetravalent by 0.4. So it can make americium divalent where it really isn't.", "The ground state's moments on americium are the spins alone, without the orbital moments that spin–orbit coupling brings. In trivalent americium, the usual kind, the orbital moment cancels the spin, so americium may really have no moment.", "r²SCAN puts the filled 5f levels of americium too high and the empty ones too low, so the real gap may be much wider than r²SCAN's, as it was by 1.5 to 2 eV in our tests of three dioxides.", "With spin–orbit coupling a gap in r²SCAN+rVV10 is usually too narrow, so it needn't be nearer the real one than the gap without.", "r²SCAN+rVV10 can choose the wrong magnetic order, or give one to a crystal that really has none."], "caution": "The crystal's structure or ground state is in some doubt; see the notes after the results.", "structure": {"cell": {"a": 4.2, "b": 17.04, "c": 5.418, "beta": 117.98}, "sites": [["Am", "2a", 0, 0, 0], ["I", "4e", 0.4256, 0.1632, 0.759], ["O", "4e", 0.1423, 0.6327, 0.7206], ["O", "4e", 0.1872, 0.045, 0.3247], ["O", "4e", 0.44, 0.0653, 0.9125], ["O", "4e", 0.4047, 0.7185, 0.4216]], "relaxed_in": "r²SCAN+rVV10", "starting_structure": "a guess, made by putting other elements into another crystal's structure, with its cell estimated from like compounds, by learned potentials and a fit to DFT's volumes"}, "values": {"mean_charges_e": {"Am": 2.65, "I": 2.74, "O": -1.02}, "charges_of_unlike_sites_e": {"O1": -1.13, "O2": -0.72, "O3": -1.12, "O4": -1.1}, "mean_basin_volumes_Å3": {"Am": 13.6, "I": 17.3, "O": 15.4}}, "ground_state": {"method": "r²SCAN+rVV10", "program": "our DFT code", "energy_above_hull_meV_per_atom": 16, "magnetic_order": "antiferromagnetic"}, "notes_on_the_results": {"notes": ["The remaining notes are on the crystal's structure and ground state.", "The ground state's band edges weren't searched for again with spin–orbit coupling, so its gap with that may be too wide."]}, "run_times": {"this_property": ["Our DFT code, r²SCAN+rVV10 single point with Bader charges (44 atoms, 72 k-points, spin-polarised): 4.2 min on 16 vCPUs (Intel Xeon)."]}}